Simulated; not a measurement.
{"formula": "Ca4TaN4", "space_group": "P-1", "property": "relaxed structure and formation energy", "method": {"name": "r²SCAN", "program": "dft", "known_error": "On compounds other than oxides and halides in our tests, it missed measured formation enthalpies by 0.06 eV per atom and volumes by 1.6% on average. Its competing phases and elements may have used any of our builds. Put on one zero, their energies agreed within 0.13 meV per atom in nine of ten, but about one magnetic run in fifty ended in another state."}, "notes": ["The values with spin–orbit coupling rest on a further run, with no atom moved and the spins started along c. All the others leave it out.", "In our tests the cohesive energies of 22 transition metals missed by 0.4 eV per atom on average, and a compound carries its elements' errors in proportion.", "A label such as Ca1 counts that element's sites, in the structure's order.", "The formation energy is relative to fcc Ca, bcc Ta and N₂ molecules.", "Our list of phases has no other structure of this formula, so none was compared.", "Its gap is called direct or indirect in the zone of the magnetic cell, which is twice as large as the crystal's primitive cell and folds its bands.", "r²SCAN can choose the wrong magnetic order, or give one to a crystal that really has none."], "values": {"formation_energy_eV_per_atom": -1.299, "energy_above_hull_meV_per_atom": 0, "cohesive_energy_eV_per_atom": 5.24, "band_gap_eV": 0.58, "gap_is_direct": false, "least_direct_gap_eV": 0.59, "density_g_per_cm3": 4.44, "volume_Å3_per_atom": 16.52, "magnetic_order": "antiferromagnetic", "kind_of_order_is_decided_in_this_method": true, "net_moment_μB_per_formula_unit": 0.0, "formation_energy_with_spin_orbit_eV_per_atom": -1.299, "band_gap_with_spin_orbit_eV": 0.58, "dimensions_of_bonding": 3, "is_polar": false, "nearest_neighbours_Å": {"Ta–N": 1.94, "Ca–N": 2.34}, "neighbours": {"Ca1 and Ca4": "5 N at 2.47 to 2.62 Å [distorted CaN₅ square pyramid]", "Ca2": "4 N (1 at 2.34, 2 at 2.44 and 1 at 2.55 Å) [CaN₄, with angles of 92 to 126°]", "Ca3": "4 N at 2.40 to 2.57 Å [CaN₄, with angles of 89 to 123°]", "Ta": "4 N (1 at 1.94, 1 at 1.96 and 2 at 1.99 Å) [TaN₄ tetrahedron, angles 103 to 119°]", "N1, N3 and N4": "1 Ta at 1.96 to 1.99 Å and 5 Ca at 2.44 to 2.62 Å", "N2": "1 Ta at 1.94 Å and 3 Ca (1 at 2.34, 1 at 2.40 and 1 at 2.43 Å)"}, "shortest_distances_of_other_pairs_Å": {"Ca–Ta": 3.18, "Ca–Ca": 3.23}, "lowest_mixture_of_other_formulas": [{"formula": "Ca5TaN5", "space_group": "Pbcm", "share_of_atoms": 0.611, "formation_energy_eV_per_atom": -1.311, "structure_is_by_analogy": true}, {"formula": "Ca2TaN3", "space_group": "Cmc2_1", "share_of_atoms": 0.333, "formation_energy_eV_per_atom": -1.48, "structure_is_by_analogy": true}, {"formula": "Ca", "share_of_atoms": 0.056}], "energy_above_that_mixture_meV_per_atom": -5}, "structure": {"cell": {"a": 6.036, "b": 6.044, "c": 9.164, "alpha": 72.17, "beta": 82.17, "gamma": 69.2}, "sites": [["Ca", "2i", 0.2401, 0.4537, 0.1017], ["Ca", "2i", 0.2565, 0.8832, 0.3044], ["Ca", "2i", 0.2377, 0.2637, 0.5125], ["Ca", "2i", 0.2554, 0.0336, 0.9198], ["Ta", "2i", 0.2809, 0.6512, 0.7386], ["N", "2i", 0.0256, 0.7872, 0.8766], ["N", "2i", 0.166, 0.6602, 0.5489], ["N", "2i", 0.4728, 0.3278, 0.8709], ["N", "2i", 0.4817, 0.8631, 0.7017]], "relaxed_in": "r²SCAN", "before_relaxation": {"source": "a calculated one from the Open Quantum Materials Database", "space_group": "P-1", "cell": {"a": 6.037, "b": 6.06, "c": 9.066, "alpha": 72.87, "beta": 80.48, "gamma": 68.53}, "sites": [["Ca", "2i", 0.2312, 0.4596, 0.108], ["Ca", "2i", 0.2355, 0.9047, 0.3106], ["Ca", "2i", 0.2443, 0.2663, 0.5228], ["Ca", "2i", 0.2622, 0.0273, 0.9235], ["Ta", "2i", 0.2878, 0.6451, 0.7396], ["N", "2i", 0.0309, 0.7823, 0.8845], ["N", "2i", 0.1458, 0.6697, 0.5542], ["N", "2i", 0.4809, 0.3194, 0.8671], ["N", "2i", 0.4903, 0.8562, 0.6998]]}}, "notes_on_the_results": {"notes": ["DFT reaches this structure both by itself and after a learned potential has taken the relaxation's first steps. No distortion of lower symmetry was looked for, except any that an order of spins or orbitals brings, so the crystal may be unstable against one.", "The hull is built from a list of measured and predicted phases of these elements, in the same method. Most of those were relaxed by a learned potential and then loosely by DFT, which in a few left the potential's cell as it was. Unlike the crystal, the competing phases and elements weren't searched for opposed orders of spins that no one atom holds, which could lower some of them.", "The relaxed crystal is itself among the listed phases, one built by analogy.", "Each spin is spread over several atoms or lies between them. The spin density's absolute value adds up to 0.89 μB per formula unit, and the moments within atomic spheres, without their signs, to 0.18. The state that counts as parallel spins has a net moment of 1.00 μB per formula unit.", "Another opposed order of its spins, which wasn't relaxed, may lie as low, and would have somewhat different moments and bands."]}, "run_times": {"relaxation_and_ground_state": ["The learned potential PET-MAD, first guess at the structure, which DFT may not use (18 atoms): 11 s on 4 vCPUs (AMD EPYC).", "r²SCAN single point, 9 runs (18 atoms): from 7 s (75 k-points, light settings) to 27 s (144 k-points, spin-polarised) on 16 vCPUs (AMD EPYC), summing to 2.4 min.", "r²SCAN single point, 30 runs (spin-polarised): from 20 s (18 atoms, 18 k-points, light settings) to 15 min (36 atoms, 72 k-points) on 4 vCPUs (Intel Xeon), summing to 51 min.", "r²SCAN relaxation, 4 runs (18 atoms): from 15 s (140 k-points, 2 steps) to 67 s (140 k-points, spin-polarised, 7 steps) on 16 vCPUs (AMD EPYC), summing to 2.1 min.", "r²SCAN single point with band energies, 3 runs (36 atoms, 72 k-points, spin-polarised): from 2.5 min (bands at 45 k-points) to 4.9 min (bands at 155 k-points) on 16 vCPUs (Intel Xeon), summing to 10 min.", "r²SCAN single point with band energies (36 atoms, 24 k-points, bands at 12 k-points, spin-polarised): 88 s on 4 vCPUs (Intel Xeon).", "r²SCAN+SOC single point with band energies (36 atoms, 24 k-points, bands at 12 k-points): 6.6 min on 16 vCPUs (Intel Xeon).", "Together these used 9.1 vCPU-hours."]}}